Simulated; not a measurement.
{"formula": "CaPdAs", "space_group": "Pnma", "property": "point defect", "of": {"defect": "As vacancy", "site": ["As", "4c", 0.0714, 0.25, 0.7905]}, "method": {"name": "r²SCAN supercell at one k-point, searched from several starting structures in PBEsol, corrected for its size, and set against HSE06's band edges", "program": "VASP 6.6.1, with our DFT code for the band edges and the permittivity, and pydefect 0.10.1 for the correction"}, "notes": ["Only the nearest neighbours are listed, so longer bonds may be left out."], "caution": "Some of these results are doubtful; see the notes after them.", "structure": {"cell": {"a": 7.166, "b": 8.644, "c": 16.674}, "sites": [["Ca", "8d", 0.234, 0.0082, 0.1882], ["Ca", "8d", 0.2487, 0.0205, 0.4385], ["Pd", "4c", 0.3917, 0.25, 0.3079], ["Pd", "4c", 0.3948, 0.25, 0.8328], ["Pd", "4c", 0.4055, 0.25, 0.039], ["Pd", "4c", 0.4836, 0.25, 0.5704], ["As", "4c", 0.0502, 0.25, 0.3223], ["As", "4c", 0.0714, 0.25, 0.7905], ["As", "4c", 0.0763, 0.25, 0.0706], ["As", "4c", 0.1409, 0.25, 0.5664]], "relaxed_in": "r²SCAN", "starting_structure": "a calculated one from the Materials Project"}, "values": {"stable_charges": null, "transition_levels": null, "formation_energy_with_fermi_level_at_valence_band_top_eV": null, "formation_energy_with_fermi_level_in_mid_gap_eV": null}, "ground_state": {"method": "r²SCAN", "program": "our DFT code", "energy_above_hull_meV_per_atom": 0, "magnetic_order": "none"}, "notes_on_the_results": {"notes": ["Charges from +3 to −1 were calculated, in a supercell of 96 atoms whose images lie 11.2 Å apart. There, at one mean-value k-point, away from Γ, VASP relaxed 14 defect structures with PBEsol, and then, with r²SCAN, the best at each charge that the defect held. A relaxation stops, often at its first step in the second functional, once it is predicted to gain under 4 meV more in the first or 8 meV in the second, and that gain is counted. One that runs out of steps may have up to 50 meV left. The size correction (after Kumagai and Oba) uses a static permittivity taken as 21 to 43 by axis. In our DFT code's perturbation theory with r²SCAN a polar vibration is too near zero in frequency to fix the permittivity, and that vibration is taken as real and very soft. That functional gives this crystal a direct gap of only 0.39 eV, so the permittivity is a rough one, from a coarse k-mesh that avoids the points of high symmetry. Of three sites it is on the one that is lowest at a charge of +1, by 0.02 and 0.17 eV in PBEsol. Its other charges were started only there, and on another site its levels may differ. Of the four sites that As has, only three were calculated.", "The band edges are HSE06's, by our DFT code, 0.5 eV apart. Aligned by the mean electrostatic potential, HSE06's valence-band top lies 0.16 eV below r²SCAN's, and its conduction-band bottom 0.04 eV above r²SCAN's, whose gap is 0.25 eV with the supercell's settings. Unless it is said below, a deep level stays put while those edges move, so its depth changes by that edge's shift.", "The defect's levels aren't settled, since the perfect crystal itself gains by the distortion that the defect sets off.", "What follows is what came out all the same, and none of it is settled. Started from the distortion around one of the defect's states, the perfect supercell falls by 0.23 eV in PBEsol, and each state's energy may hold a gain of that kind. As the Fermi level rises through the gap, the defect's charge goes from 0 to −1. (0/−1) isn't settled: at a charge of 0, not every starting structure settled in the search for a distortion that traps its hole. It isn't known whether the defect can turn positive.", "At a charge of −1, one Pd atom nearby moves 1.5 Å towards the site, and then has 2 As at 2.71 to 2.76 Å, 2 Pd at 2.79 to 2.83 Å and 4 Ca at 3.04 to 3.08 Å.", "Formation energy, not settled: 0.72 eV with the Fermi level in mid-gap (0.94 eV or less at the valence-band top and 0.49 eV at the conduction-band bottom), under the conditions of growth that favour the defect most, with a chemical potential, counted from the element at 0 K, of −1.39 eV for As, in equilibrium with solid Ca₃PdAs₂ from Alexandria and solid CaPd₂ from the Materials Project. Under the conditions that favour it least, it costs 0.83 eV more.", "These further numbers aren't settled. With a calculated band mass of 0.37 free-electron masses, a hydrogen-like model would bind the hole at a charge of 0 by under 0.01 eV.", "Another form of this crystal is 4 meV per atom lower, so this one may be unstable to a distortion that this supercell can't hold.", "The remaining notes are on the crystal's structure and ground state.", "In r²SCAN, a gap as narrow as this crystal's is often half the real one, or less."], "on_the_method": {"known_error": "This sort of defect wasn't checked systematically, but donors' levels deeper than 0.1 eV were 0.4 eV from measured ones on average, and anion vacancies' 0.6 eV; formation energies were 0.5 eV off for Schottky and Frenkel pairs, nearly all in halides, and a like calculation of neutral oxygen vacancies was 0.8 eV off."}}, "run_times": {"this_property": ["Our DFT code, r²SCAN single point (48 atoms, 12 k-points): 41 s on 4 vCPUs (AMD EPYC).", "Our DFT code, HSE06 single point with band energies, 3 runs (48 atoms, 6 k-points): from 8.9 min (bands at 4 k-points) to 20 min (bands at 15 k-points) on 32 vCPUs (AMD EPYC), summing to 46 min.", "Our DFT code, r²SCAN single point with band energies (48 atoms, 24 k-points, bands at 4 k-points): 21 s on 16 vCPUs (AMD EPYC).", "Our DFT code, r²SCAN DFPT permittivity and Born charges with their ground state (48 atoms, 8 k-points): 30 min on 16 vCPUs (AMD EPYC).", "Our DFT code, r²SCAN DFPT Γ-point phonons with their ground state (48 atoms, 8 k-points): 8.1 h on 16 vCPUs (AMD EPYC).", "pydefect, finite-size charge corrections, 13 runs: 2 to 4 s each on 4 vCPUs (AMD EPYC), summing to 40 s.", "Its runs, timed or not, include those on the perfect crystal, and any on an element, but not those behind its hull of competing phases."]}}